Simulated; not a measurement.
{"formula": "LiAlSi2O6", "space_group": "P2_1/c", "property": "refractive index and optical absorption", "method": {"name": "r²SCAN by independent particles, moved to HSE06's gap, without excitons, local fields, phonons or spin–orbit coupling", "program": "dft", "known_error": "In our tests on 54 crystals with direct gaps over 1.2 eV, it missed the refractive index measured below the gap by 3% on average, while Abbe numbers were about a quarter too high, and absorption near the edge was often only half the measured."}, "notes": ["The onsets share the error of HSE06's gap. In our tests on 19 crystals other than halides to which it gave over 6 eV, HSE06 missed the measured gap, mostly an edge of absorption, by 0.65 eV on average, and was usually too narrow.", "The remaining notes are on the crystal's structure and ground state.", "The gap in r²SCAN is typically 20 to 30% too narrow, by our tests."], "values": {"refractive_index_at_long_wavelengths": 1.63, "electronic_permittivity": 2.67, "refractive_index_at_589_nm": 1.64, "birefringence_at_long_wavelengths": 0.009, "birefringence_at_589_nm": 0.01, "abbe_number": 88, "onset_of_direct_absorption_at_1_per_μm_eV": 8.0, "onset_above_band_gap_eV": 0.45, "onset_of_direct_absorption_at_10_per_μm_eV": 8.84, "direct_absorption_at_589_nm_per_μm": 0, "efficiency_of_an_ideal_solar_cell_0.5_μm_thick_by_direct_absorption_percent": 0.0}, "measured": ["Measured on LiAlSi2O6 (spodumene, C2/c): refractive index 1.66 (at 589 nm).", "Measured on LiAlSi2O6 (spodumene, C2/c): refractive index 1.665 (single crystal, at 589 nm, pale purple gem).", "Measured on LiAlSi2O6 (spodumene, C2/c): refractive index 1.66 (at 589 nm, single representative index of anisotropic mineral).", "Measured on LiAlSi2O6 (spodumene, C2/c): size of the birefringence 0.015 (single crystal, natural gem mineral)."], "structure": {"cell": {"a": 9.076, "b": 8.437, "c": 5.166, "beta": 102.69}, "sites": [["Li", "4e", 0.2485, 0.0136, 0.4824], ["Al", "4e", 0.2499, 0.6548, 0.4784], ["Si", "4e", 0.0484, 0.1577, 0.8086], ["Si", "4e", 0.453, 0.1574, 0.2249], ["O", "4e", 0.1079, 0.2195, 0.1113], ["O", "4e", 0.1219, 0.5108, 0.2761], ["O", "4e", 0.1375, 0.669, 0.7565], ["O", "4e", 0.3616, 0.67, 0.2023], ["O", "4e", 0.3826, 0.515, 0.6721], ["O", "4e", 0.3912, 0.2211, 0.48]], "relaxed_in": "r²SCAN", "starting_structure": "a calculated one from the Materials Project"}, "ground_state": {"method": "r²SCAN", "program": "dft", "energy_above_hull_meV_per_atom": 7, "magnetic_order": "none"}, "notes_on_the_results": {"notes": ["Every transition is moved up by 1.09 eV, which makes the least direct gap 7.59 eV, as in HSE06. The band gap in HSE06 is 7.55 eV, and without phonons nothing is absorbed between the two.", "The transition across r²SCAN's least direct gap, at Γ, is forbidden or nearly so: its Kane energy 2|p|²/m is under 0.01 eV. The first transition at that point whose mean Kane energy is 1 eV or more lies 0.56 eV higher.", "Direct absorption that is under 1 per μm, but can still matter in a thick piece, begins at the least direct gap of 7.59 eV.", "Some polarisation reaches 1 per μm at 7.74 eV, and at 8.29 eV all of them do, a spread of 0.55 eV. The first polarisation lies perpendicular to the ab plane and the last along b, 90° apart.", "Up to 15 eV, the mean ε₂, smoothed by 0.1 eV, has a peak of 3.5 at 13.3 eV."]}, "run_times": {"this_property": ["HSE06 single point with band energies (40 atoms, 16 k-points, bands at 4 k-points): 21 s on 16 vCPUs (AMD EPYC).", "r²SCAN single point with independent-particle optics (40 atoms, 54 k-points, 201 bands, k·p interpolation between the k-points): 46 s on 16 vCPUs (AMD EPYC).", "r²SCAN single point with independent-particle optics (40 atoms, 54 k-points, 1 k-point for the optics, 70 empty bands): 15 s on 16 vCPUs (AMD EPYC).", "Together these used 22 vCPU-minutes."]}}